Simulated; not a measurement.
{"formula": "WFe14Al", "space_group": "P4/mmm", "property": "plasma frequency and Fermi velocity", "method": {"name": "r²SCAN", "program": "The DFT code and BoltzTraP2 26.3.1", "known_error": "In our tests on 28 metals, its plasma frequencies missed the measured ones by 13% in the median and were mostly too high, most of all in the magnets Fe and FeSn, at 1.7 and 2.6 times the measured."}, "notes": ["BoltzTraP2 interpolated the bands from 270 irreducible k-points. The sums over the Fermi surface are at 300 K, without spin–orbit coupling. The plasma frequency is Drude's, unscreened. All electrons are taken to have one mean free path λ, which isn't calculated. Correlations that make electrons heavier are left out.", "These are the figures of the magnetic order that is given, and can change much with that order.", "The remaining notes are on the crystal's structure and ground state.", "r²SCAN puts the magnetic metals Cr, Fe and Co too low in energy beside many of their compounds, so one that has been made can seem unstable, most of all where that element is among its competing phases.", "The magnetic orders were compared without spin–orbit coupling, which is strong on W, and can change which is lowest.", "r²SCAN can give a metal moments that are too large, or that the real one lacks, and can choose the wrong order."], "values": {"plasma_frequency_eV": 3.09, "rms_fermi_velocity_1e5_m_per_s": 2.94, "resistivity_times_mean_free_path_1e-16_ohm_m2": 17.6, "lowest_plasma_frequency_eV": 3.04, "highest_plasma_frequency_eV": 3.12, "resistivity_times_mean_free_path_along_best_axis_1e-16_ohm_m2": 17.1, "resistivity_times_mean_free_path_along_worst_axis_1e-16_ohm_m2": 18.6, "spin_polarisation_of_current_percent": 27}, "structure": {"cell": {"a": 5.734, "c": 5.847}, "sites": [["W", "1a", 0, 0, 0], ["Fe", "1b", 0, 0, 0.5], ["Fe", "1d", 0.5, 0.5, 0.5], ["Fe", "2e", 0, 0.5, 0.5], ["Fe", "2f", 0, 0.5, 0], ["Fe", "8r", 0.2503, 0.2503, 0.2554], ["Al", "1c", 0.5, 0.5, 0]], "relaxed_in": "r²SCAN", "starting_structure": "a calculated one from the Alexandria database"}, "ground_state": {"method": "r²SCAN", "program": "dft", "energy_above_hull_meV_per_atom": 37, "magnetic_order": "ferrimagnetic"}, "notes_on_the_results": {"notes": ["The plasma frequency is 3.12 eV in the ab plane and 3.04 along c, with a root mean square of 3.09.", "The resistivity times λ is 17.1 × 10⁻¹⁶ Ω m² in the ab plane and 18.6 along c, with a harmonic mean of 17.6.", "The mean plasma frequency is 2.47 eV for the majority spin and 1.86 eV for the minority spin, which add in squares. In these sums the two spins have 0.19 and 0.32 states per eV and atom, with root-mean-square velocities of 3.84 and 2.24 × 10⁵ m/s. With one relaxation time, the current's spin polarisation is 27%, in favour of the majority spin."]}, "run_times": {"this_property": ["r²SCAN single point with band energies, 8 runs (16 atoms, 1,024 k-points, spin-polarised): from 41 s to 77 s (both of those: bands at 160 k-points) on 16 vCPUs, summing to 7.1 min.", "BoltzTraP2, band interpolation and Boltzmann transport, 3 runs (16 atoms, 26 bands): from 5 s (48 irreducible k-points) to 10 s (270 irreducible k-points) on 4 vCPUs (Intel Xeon), summing to 21 s.", "Together these used 1.9 vCPU-hours."]}}